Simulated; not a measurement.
{"series": "on Si(100)-(2×1), with one OH and one H on each dimer, and every OH on the same side of the row: first MMe₃ binds at O–H and loses Me as CH₄; and in this step the grafted group loses Me as CH₄ to another O–H", "what_changes": "the central atom M", "about": "These values are gathered from the members' own records, and the series may have further members that aren't given here. A pair of members is compared in the methods that have both. The methods disagree on it if two put it in opposite orders, each by more than any stated margin, and it's otherwise too close to tell if one is within that margin. Signs are counted likewise. A percentage is null where the mean size is within the margin. Agreement between methods doesn't show that they're right.", "quantities": [{"quantity": "the barrier from the lowest earlier minimum on the surface to the saddle, in eV", "methods_and_checks": ["Plane-wave PAW DFT on slabs in VASP 6.6.1, with no zero-point terms. A learned potential proposed the structures, r²SCAN+rVV10 converged them, and any other method is a single point on those. This sort of step missed our check against measurements. Against 4 measured apparent activation energies, of silanes with silica's OH and of water with Al–CH₃, with zero-point terms added, r²SCAN+rVV10 was off by 0.27 eV on average (31% of their mean size), and too low in 2. On the same structures the error was 0.26 eV (30%) in HSE06-D3(BJ), 0.28 eV (33%) in rev-vdW-DF2, 0.48 eV (56%) in RPBE. Of 5 differences over 0.3 eV between those cases, r²SCAN+rVV10 had the right sign in 3, and was off by 0.45 eV (55%) on average. One reference was measured in supercritical CO₂, and one is our slope through two measured rates. No barrier of a metal precursor, or on a nitride, was checked. As a rough test of energies, one molecule's ligand exchanges in r²SCAN+rVV10 released this share of a whole cycle's measured heat, which includes the film's condensation: 72% for Al₂O₃. These checks, and any counts of repeated searches, are from calculations in our DFT code, another code. On our DFT code's structures for 81 cases, VASP's barriers and energies differed from that code's by a mean 0.016 eV in r²SCAN+rVV10 (1.4% of their mean size), by 0.009 eV or less in HSE06-D3(BJ) and RPBE (under 1%), and by 0.031 eV in rev-vdW-DF2 (3%). In the 38 quickest of 64 cases that were repeated whole, r²SCAN+rVV10's values differed by a median 0.013 eV (1%). But three of those searches ended with another path or site, and had values up to fourfold, or 1.5 eV, apart. RPBE has no dispersion term, so can put a state that dispersion binds, as it does a large adsorbed molecule, far too high. The methods' agreement is therefore also counted without it. A value “on a cluster” is a hybrid's on the slab, corrected to the named method on a cluster that is cut from it, and so isn't independent of that hybrid's."], "members": [{"member": "Ga", "r²SCAN+rVV10": 1.07, "CCSD(T) on a cluster": 1.28, "HSE06-D3(BJ)": 1.13, "rev-vdW-DF2": 1.05, "RPBE": 1.13, "ωB97M-V on a cluster": 1.27}, {"member": "In", "r²SCAN+rVV10": 1.09, "CCSD(T) on a cluster": 1.3, "HSE06-D3(BJ)": 1.16, "rev-vdW-DF2": 1.09, "RPBE": 1.14, "ωB97M-V on a cluster": 1.28}], "agreement": {"margin": 0.03, "all methods but CCSD(T) on a cluster and RPBE and ωB97M-V on a cluster": {"on_each_member's_sign": {"agree": 2, "disagree": 0}, "on_each_pair's_order": {"agree": 0, "disagree": 0, "too_close_to_tell": 1}}, "all methods": {"on_each_member's_sign": {"agree": 2, "disagree": 0}, "on_each_pair's_order": {"agree": 0, "disagree": 0, "too_close_to_tell": 1}}, "HSE06-D3(BJ) against r²SCAN+rVV10": {"on_each_member's_sign": {"agree": 2, "disagree": 0}, "on_each_pair's_order": {"agree": 0, "disagree": 0, "too_close_to_tell": 1}, "mean_difference": 0.065, "mean_absolute_difference_as_percent_of_the_mean_size": 6.0, "mean_absolute_difference_in_changes_between_members_as_percent_of_their_mean_size": null}, "rev-vdW-DF2 against r²SCAN+rVV10": {"on_each_member's_sign": {"agree": 2, "disagree": 0}, "on_each_pair's_order": {"agree": 0, "disagree": 0, "too_close_to_tell": 1}, "mean_difference": -0.01, "mean_absolute_difference_as_percent_of_the_mean_size": 0.9, "mean_absolute_difference_in_changes_between_members_as_percent_of_their_mean_size": null}, "CCSD(T) on a cluster against r²SCAN+rVV10": {"on_each_member's_sign": {"agree": 2, "disagree": 0}, "on_each_pair's_order": {"agree": 0, "disagree": 0, "too_close_to_tell": 1}, "mean_difference": 0.21, "mean_absolute_difference_as_percent_of_the_mean_size": 19.4, "mean_absolute_difference_in_changes_between_members_as_percent_of_their_mean_size": null}, "RPBE against r²SCAN+rVV10": {"on_each_member's_sign": {"agree": 2, "disagree": 0}, "on_each_pair's_order": {"agree": 0, "disagree": 0, "too_close_to_tell": 1}, "mean_difference": 0.055, "mean_absolute_difference_as_percent_of_the_mean_size": 5.1, "mean_absolute_difference_in_changes_between_members_as_percent_of_their_mean_size": null}, "ωB97M-V on a cluster against r²SCAN+rVV10": {"on_each_member's_sign": {"agree": 2, "disagree": 0}, "on_each_pair's_order": {"agree": 0, "disagree": 0, "too_close_to_tell": 1}, "mean_difference": 0.195, "mean_absolute_difference_as_percent_of_the_mean_size": 18.1, "mean_absolute_difference_in_changes_between_members_as_percent_of_their_mean_size": null}}}, {"quantity": "the largest rise on the whole way from the reactants to the products, any desorption included, in eV", "methods_and_checks": ["Plane-wave PAW DFT on slabs in VASP 6.6.1, with no zero-point terms. A learned potential proposed the structures, r²SCAN+rVV10 converged them, and any other method is a single point on those. This sort of step missed our check against measurements. Against 4 measured apparent activation energies, of silanes with silica's OH and of water with Al–CH₃, with zero-point terms added, r²SCAN+rVV10 was off by 0.27 eV on average (31% of their mean size), and too low in 2. On the same structures the error was 0.26 eV (30%) in HSE06-D3(BJ), 0.28 eV (33%) in rev-vdW-DF2, 0.48 eV (56%) in RPBE. Of 5 differences over 0.3 eV between those cases, r²SCAN+rVV10 had the right sign in 3, and was off by 0.45 eV (55%) on average. One reference was measured in supercritical CO₂, and one is our slope through two measured rates. No barrier of a metal precursor, or on a nitride, was checked. As a rough test of energies, one molecule's ligand exchanges in r²SCAN+rVV10 released this share of a whole cycle's measured heat, which includes the film's condensation: 72% for Al₂O₃. These checks, and any counts of repeated searches, are from calculations in our DFT code, another code. On our DFT code's structures for 81 cases, VASP's barriers and energies differed from that code's by a mean 0.016 eV in r²SCAN+rVV10 (1.4% of their mean size), by 0.009 eV or less in HSE06-D3(BJ) and RPBE (under 1%), and by 0.031 eV in rev-vdW-DF2 (3%). In the 38 quickest of 64 cases that were repeated whole, r²SCAN+rVV10's values differed by a median 0.013 eV (1%). But three of those searches ended with another path or site, and had values up to fourfold, or 1.5 eV, apart. RPBE has no dispersion term, so can put a state that dispersion binds, as it does a large adsorbed molecule, far too high. The methods' agreement is therefore also counted without it. A value “on a cluster” is a hybrid's on the slab, corrected to the named method on a cluster that is cut from it, and so isn't independent of that hybrid's."], "members": [{"member": "Ga", "r²SCAN+rVV10": 1.07, "CCSD(T) on a cluster": 1.28, "HSE06-D3(BJ)": 1.13, "rev-vdW-DF2": 1.05, "RPBE": 1.13, "ωB97M-V on a cluster": 1.27}, {"member": "In", "r²SCAN+rVV10": 1.09, "CCSD(T) on a cluster": 1.3, "HSE06-D3(BJ)": 1.16, "rev-vdW-DF2": 1.09, "RPBE": 1.14, "ωB97M-V on a cluster": 1.28}], "agreement": {"margin": 0.03, "all methods but CCSD(T) on a cluster and RPBE and ωB97M-V on a cluster": {"on_each_member's_sign": {"agree": 2, "disagree": 0}, "on_each_pair's_order": {"agree": 0, "disagree": 0, "too_close_to_tell": 1}}, "all methods": {"on_each_member's_sign": {"agree": 2, "disagree": 0}, "on_each_pair's_order": {"agree": 0, "disagree": 0, "too_close_to_tell": 1}}, "HSE06-D3(BJ) against r²SCAN+rVV10": {"on_each_member's_sign": {"agree": 2, "disagree": 0}, "on_each_pair's_order": {"agree": 0, "disagree": 0, "too_close_to_tell": 1}, "mean_difference": 0.065, "mean_absolute_difference_as_percent_of_the_mean_size": 6.0, "mean_absolute_difference_in_changes_between_members_as_percent_of_their_mean_size": null}, "rev-vdW-DF2 against r²SCAN+rVV10": {"on_each_member's_sign": {"agree": 2, "disagree": 0}, "on_each_pair's_order": {"agree": 0, "disagree": 0, "too_close_to_tell": 1}, "mean_difference": -0.01, "mean_absolute_difference_as_percent_of_the_mean_size": 0.9, "mean_absolute_difference_in_changes_between_members_as_percent_of_their_mean_size": null}, "CCSD(T) on a cluster against r²SCAN+rVV10": {"on_each_member's_sign": {"agree": 2, "disagree": 0}, "on_each_pair's_order": {"agree": 0, "disagree": 0, "too_close_to_tell": 1}, "mean_difference": 0.21, "mean_absolute_difference_as_percent_of_the_mean_size": 19.4, "mean_absolute_difference_in_changes_between_members_as_percent_of_their_mean_size": null}, "RPBE against r²SCAN+rVV10": {"on_each_member's_sign": {"agree": 2, "disagree": 0}, "on_each_pair's_order": {"agree": 0, "disagree": 0, "too_close_to_tell": 1}, "mean_difference": 0.055, "mean_absolute_difference_as_percent_of_the_mean_size": 5.1, "mean_absolute_difference_in_changes_between_members_as_percent_of_their_mean_size": null}, "ωB97M-V on a cluster against r²SCAN+rVV10": {"on_each_member's_sign": {"agree": 2, "disagree": 0}, "on_each_pair's_order": {"agree": 0, "disagree": 0, "too_close_to_tell": 1}, "mean_difference": 0.195, "mean_absolute_difference_as_percent_of_the_mean_size": 18.1, "mean_absolute_difference_in_changes_between_members_as_percent_of_their_mean_size": null}}}, {"quantity": "the reaction energy, in eV", "methods_and_checks": ["Plane-wave PAW DFT on slabs in VASP 6.6.1, with no zero-point terms. A learned potential proposed the structures, r²SCAN+rVV10 converged them, and any other method is a single point on those. This sort of step missed our check against measurements. Against 4 measured apparent activation energies, of silanes with silica's OH and of water with Al–CH₃, with zero-point terms added, r²SCAN+rVV10 was off by 0.27 eV on average (31% of their mean size), and too low in 2. On the same structures the error was 0.26 eV (30%) in HSE06-D3(BJ), 0.28 eV (33%) in rev-vdW-DF2, 0.48 eV (56%) in RPBE. Of 5 differences over 0.3 eV between those cases, r²SCAN+rVV10 had the right sign in 3, and was off by 0.45 eV (55%) on average. One reference was measured in supercritical CO₂, and one is our slope through two measured rates. No barrier of a metal precursor, or on a nitride, was checked. As a rough test of energies, one molecule's ligand exchanges in r²SCAN+rVV10 released this share of a whole cycle's measured heat, which includes the film's condensation: 72% for Al₂O₃. These checks, and any counts of repeated searches, are from calculations in our DFT code, another code. On our DFT code's structures for 81 cases, VASP's barriers and energies differed from that code's by a mean 0.016 eV in r²SCAN+rVV10 (1.4% of their mean size), by 0.009 eV or less in HSE06-D3(BJ) and RPBE (under 1%), and by 0.031 eV in rev-vdW-DF2 (3%). In the 38 quickest of 64 cases that were repeated whole, r²SCAN+rVV10's values differed by a median 0.013 eV (1%). But three of those searches ended with another path or site, and had values up to fourfold, or 1.5 eV, apart. RPBE has no dispersion term, so can put a state that dispersion binds, as it does a large adsorbed molecule, far too high. The methods' agreement is therefore also counted without it. A value “on a cluster” is a hybrid's on the slab, corrected to the named method on a cluster that is cut from it, and so isn't independent of that hybrid's."], "members": [{"member": "Ga", "r²SCAN+rVV10": -0.12, "CCSD(T) on a cluster": -0.15, "HSE06-D3(BJ)": -0.09, "rev-vdW-DF2": -0.18, "RPBE": -0.51, "ωB97M-V on a cluster": -0.09}, {"member": "In", "r²SCAN+rVV10": 0.02, "CCSD(T) on a cluster": 0.04, "HSE06-D3(BJ)": 0.08, "rev-vdW-DF2": -0.01, "RPBE": -0.3, "ωB97M-V on a cluster": 0.08}], "agreement": {"margin": 0.03, "all methods but CCSD(T) on a cluster and RPBE and ωB97M-V on a cluster": {"on_each_member's_sign": {"agree": 1, "disagree": 0, "too_close_to_tell": 1}, "on_each_pair's_order": {"agree": 1, "disagree": 0}}, "all methods": {"on_each_member's_sign": {"agree": 1, "disagree": 1}, "on_each_pair's_order": {"agree": 1, "disagree": 0}}, "HSE06-D3(BJ) against r²SCAN+rVV10": {"on_each_member's_sign": {"agree": 1, "disagree": 0, "too_close_to_tell": 1}, "on_each_pair's_order": {"agree": 1, "disagree": 0}, "mean_difference": 0.045, "mean_absolute_difference_as_percent_of_the_mean_size": 64.3, "mean_absolute_difference_in_changes_between_members_as_percent_of_their_mean_size": 21.4}, "rev-vdW-DF2 against r²SCAN+rVV10": {"on_each_member's_sign": {"agree": 1, "disagree": 0, "too_close_to_tell": 1}, "on_each_pair's_order": {"agree": 1, "disagree": 0}, "mean_difference": -0.045, "mean_absolute_difference_as_percent_of_the_mean_size": 64.3, "mean_absolute_difference_in_changes_between_members_as_percent_of_their_mean_size": 21.4}, "CCSD(T) on a cluster against r²SCAN+rVV10": {"on_each_member's_sign": {"agree": 1, "disagree": 0, "too_close_to_tell": 1}, "on_each_pair's_order": {"agree": 1, "disagree": 0}, "mean_difference": -0.005, "mean_absolute_difference_as_percent_of_the_mean_size": 35.7, "mean_absolute_difference_in_changes_between_members_as_percent_of_their_mean_size": 35.7}, "RPBE against r²SCAN+rVV10": {"on_each_member's_sign": {"agree": 1, "disagree": 0, "too_close_to_tell": 1}, "on_each_pair's_order": {"agree": 1, "disagree": 0}, "mean_difference": -0.355, "mean_absolute_difference_as_percent_of_the_mean_size": 507.1, "mean_absolute_difference_in_changes_between_members_as_percent_of_their_mean_size": 50.0}, "ωB97M-V on a cluster against r²SCAN+rVV10": {"on_each_member's_sign": {"agree": 1, "disagree": 0, "too_close_to_tell": 1}, "on_each_pair's_order": {"agree": 1, "disagree": 0}, "mean_difference": 0.045, "mean_absolute_difference_as_percent_of_the_mean_size": 64.3, "mean_absolute_difference_in_changes_between_members_as_percent_of_their_mean_size": 21.4}}}]}